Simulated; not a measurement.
{"formula": "Fe2PdAl3", "space_group": "P4/mmm", "property": "surface energy and work function", "of": {"face": "(0 0 1)", "terminations": ["Pd, with Al at 1.61 Å beneath it as cut", "Al, with Fe at 1.39 Å, Al at 2.77 Å and Fe at 4.14 Å beneath it as cut"]}, "method": {"name": "r²SCAN on a slab", "program": "dft", "known_error": "In our r²SCAN tests on four faces of Fe and Ni, work functions were 0.25 to 1.0 eV too low, and Fe's mean surface energy matched measurement; other magnets' are untested."}, "notes": ["The slab was started in the crystal's magnetic order, and no other was tried at the face.", "The surface stress is rough: in our test on one face of a metal, it went from 0.8 to 1.9 N/m with the mesh and the thickness.", "The moments are sizes, for each element's outermost atoms, however deep those lie. Each is within a sphere whose radius is about 0.4 of its atom's shortest bond, so a change in that bond at the face changes the value by that alone.", "The cut breaks 45.3 Pd–Al (2.65 Å) and 11.3 Fe–Pd (3.00 Å) bonds per nm², for the two new faces together.", "The slab's two sides differ, so its energy and stress are their means, and any pair of numbers is in the order of the terminations.", "The slab is bare and stoichiometric. A learned potential (PET-OMat) chose its cut and starting positions, from which r²SCAN relaxed it, with its middle held. A reconstruction may have been missed, and no other thickness was tried.", "The remaining notes are on the crystal's structure and ground state.", "r²SCAN puts the magnetic metals Cr, Fe and Co too low in energy beside many of their compounds, so one that has been made can seem unstable, most of all where that element is among its competing phases.", "r²SCAN can give a metal moments that are too large, or that the real one lacks, and can choose the wrong order."], "caution": "Some of these results are doubtful; see the notes after them.", "structure": {"cell": {"a": 2.971, "c": 8.757}, "sites": [["Fe", "2g", 0, 0, 0.3429], ["Pd", "1a", 0, 0, 0], ["Al", "1d", 0.5, 0.5, 0.5], ["Al", "2h", 0.5, 0.5, 0.1839]], "relaxed_in": "r²SCAN", "starting_structure": "a calculated one from the Alexandria database", "slab": {"atoms": 24, "thickness_A": 17.5, "surface_cell": {"a": 4.2, "b": 4.2, "gamma": 90.0}}}, "values": {"mean_surface_energy_J_per_m2": 1.86, "work_function_eV": [4.47, 3.29], "mean_tensile_surface_stress_averaged_over_directions_N_per_m": 1.4, "outer_atoms_move_out_from_slab_middle_A": [{"Pd": -0.17}, {"Al": -0.04}], "moment_within_spheres_of_topmost_atoms_μB": [{"Fe": 2.05}, {"Fe": 1.96}], "their_moment_within_spheres_in_the_crystal_μB": [{"Fe": 1.93}, {"Fe": 1.93}]}, "ground_state": {"method": "r²SCAN", "program": "dft", "energy_above_hull_meV_per_atom": 49, "magnetic_order": "antiferromagnetic"}, "notes_on_the_results": {"notes": ["Another cut of this face, which the learned potential puts about as low or lower, wasn't calculated to the end or failed a check."]}, "run_times": {"this_property": ["The learned potential PET-OMat, first guess at the structure, which DFT may not use (12 atoms): 7 s on 4 vCPUs (AMD EPYC).", "The learned potential PET-OMat, screening and relaxations of candidate slabs, 4 runs: from 48 s (at most 96 atoms, 1 face) to 4.0 min (at most 96 atoms, 13 faces) on 16 vCPUs (AMD EPYC), summing to 7.0 min.", "r²SCAN relaxation in a fixed cell, 4 runs (spin-polarised, cell with vacuum): from 22 s (24 atoms, 81 k-points, 6 steps) to 3.0 min (48 atoms, 35 k-points, 7 steps) on 16 vCPUs, summing to 7.6 min.", "r²SCAN single point, 8 runs (spin-polarised): from 19 s (12 atoms, 1,352 k-points) to 5.2 min (48 atoms, 70 k-points, cell with vacuum) on 16 vCPUs, summing to 15 min.", "Together these used 7.8 vCPU-hours.", "These runs were for 4 cuts of its faces together."]}}